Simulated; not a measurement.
{"formula": "YbCu2Si2", "space_group": "I4/mmm", "property": "plasma frequency and Fermi velocity", "method": {"name": "r²SCAN", "program": "The DFT code and BoltzTraP2 26.3.1", "known_error": "In our tests on 28 metals, its plasma frequencies missed the measured ones by 13% in the median and were mostly too high, most of all in the magnets Fe and FeSn, at 1.7 and 2.6 times the measured."}, "notes": ["BoltzTraP2 interpolated the bands from 264 irreducible k-points. The sums over the Fermi surface are at 300 K, without spin–orbit coupling. The plasma frequency is Drude's, unscreened. All electrons are taken to have one mean free path λ, which isn't calculated. Correlations that make electrons heavier are left out.", "The remaining notes are on the crystal's structure and ground state.", "r²SCAN binds trivalent Yb too weakly, by about 0.6 eV for each Yb atom beyond its usual error, and divalent YbCl₂ by 0.4, in our tests against measurement. It also puts Yb's filled 4f levels too high, which narrows the gap of a compound of divalent Yb or closes it."], "caution": "The crystal's structure or ground state is in some doubt; see the notes after the results.", "values": {"plasma_frequency_eV": 4.67, "rms_fermi_velocity_1e5_m_per_s": 5.04, "resistivity_times_mean_free_path_1e-16_ohm_m2": 11.8, "lowest_plasma_frequency_eV": 4.39, "highest_plasma_frequency_eV": 5.19, "resistivity_times_mean_free_path_along_best_axis_1e-16_ohm_m2": 9.16, "resistivity_times_mean_free_path_along_worst_axis_1e-16_ohm_m2": 13.9}, "structure": {"cell": {"a": 3.961, "c": 9.881}, "sites": [["Yb", "2a", 0, 0, 0], ["Cu", "4d", 0, 0.5, 0.25], ["Si", "4e", 0, 0, 0.3819]], "relaxed_in": "r²SCAN", "starting_structure": "a calculated one from the Materials Project"}, "ground_state": {"method": "r²SCAN", "program": "dft", "energy_above_hull_meV_per_atom": 0, "magnetic_order": "none"}, "notes_on_the_results": {"notes": ["The plasma frequency is 4.39 eV in the ab plane and 5.19 along c, with a root mean square of 4.67. On their own k-mesh, these sums have 0.51 states per eV and atom at the Fermi level.", "The resistivity times λ is 13.9 × 10⁻¹⁶ Ω m² in the ab plane and 9.16 along c, with a harmonic mean of 11.8.", "The remaining notes are on the crystal's structure and ground state.", "Spin–orbit coupling takes the ground state's density of states at the Fermi level from 0.52 to 0.89 per eV per atom. So large a change may come from a sharp peak, and is then unreliable."]}, "run_times": {"this_property": ["r²SCAN single point with band energies, 3 runs (5 atoms, 576 k-points): from 11 s (bands at 100 k-points) to 17 s (bands at 320 k-points) on 4 vCPUs (AMD EPYC), summing to 43 s.", "BoltzTraP2, band interpolation and Boltzmann transport, 2 runs (5 atoms, 10 bands): 16 s (264 irreducible k-points) and 21 s (100 irreducible k-points) on 4 vCPUs (AMD EPYC).", "Together these used 5.3 vCPU-minutes."]}}